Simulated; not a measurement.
{"formula": "Cd2SnGeP4", "space_group": "I-4", "property": "relaxed structure and formation energy", "method": {"name": "r²SCAN", "program": "dft", "known_error": "On compounds other than oxides and halides in our tests, it missed measured formation enthalpies by 0.06 eV per atom and volumes by 1.6% on average. Its competing phases and elements may have used one too. Put on one zero, their energies agreed within 0.13 meV per atom in nine of ten, but about one magnetic run in fifty ended in another state."}, "notes": ["A learned potential took the relaxation's first steps, and DFT finished it. No distortion of lower symmetry was looked for, except any that an order of spins or orbitals brings, so the crystal may be unstable against one.", "The values with spin–orbit coupling rest on a further run, with no atom moved. All the others leave it out.", "The hull is built from a list of measured and predicted phases of these elements, in the same method. Most of those were relaxed by a learned potential and then loosely by DFT, which in a few left the potential's cell as it was.", "A label such as Cd1 counts that element's sites, in the structure's order.", "Our list of phases has no other structure of this formula, so none was compared."], "values": {"formation_energy_eV_per_atom": -0.171, "energy_above_hull_meV_per_atom": 4, "cohesive_energy_eV_per_atom": 3.02, "band_gap_eV": 1.01, "gap_is_direct": true, "least_direct_gap_eV": 1.01, "density_g_per_cm3": 4.68, "volume_Å3_per_atom": 23.97, "magnetic_order": "none", "formation_energy_with_spin_orbit_eV_per_atom": -0.17, "band_gap_with_spin_orbit_eV": 1.01, "least_direct_gap_with_spin_orbit_eV": 1.01, "dimensions_of_bonding": 3, "is_polar": false, "nearest_neighbours_Å": {"Ge–P": 2.34, "Sn–P": 2.52, "Cd–P": 2.56}, "neighbours": {"Cd1": "4 P at 2.56 Å [CdP₄ tetrahedron]", "Cd2": "4 P at 2.59 Å [CdP₄ tetrahedron, angles 106 to 118°]", "Sn": "4 P at 2.52 Å [SnP₄ tetrahedron]", "Ge": "4 P at 2.34 Å [GeP₄ tetrahedron]", "P": "1 Ge at 2.34 Å, 1 Sn at 2.52 Å and 2 Cd at 2.56 and 2.59 Å"}, "lowest_mixture_of_other_formulas": [{"formula": "CdGeP2", "space_group": "I-42d", "share_of_atoms": 0.5, "formation_energy_eV_per_atom": -0.171, "structure_is_from": "the Materials Project"}, {"formula": "CdSnP2", "space_group": "I-42d", "share_of_atoms": 0.5, "formation_energy_eV_per_atom": -0.179, "structure_is_from": "the Materials Project"}], "energy_above_that_mixture_meV_per_atom": 4}, "structure": {"cell": {"a": 5.845, "c": 11.227}, "sites": [["Cd", "2a", 0, 0, 0], ["Cd", "2c", 0, 0.5, 0.25], ["Sn", "2b", 0, 0, 0.5], ["Ge", "2d", 0, 0.5, 0.75], ["P", "8g", 0.2293, 0.2649, 0.6309]], "relaxed_in": "r²SCAN", "before_relaxation": {"source": "a calculated one from the Open Quantum Materials Database", "space_group": "I-4", "cell": {"a": 5.886, "c": 11.381}, "sites": [["Cd", "2a", 0, 0, 0], ["Cd", "2c", 0, 0.5, 0.25], ["Sn", "2b", 0, 0, 0.5], ["Ge", "2d", 0, 0.5, 0.75], ["P", "8g", 0.2301, 0.2648, 0.6309]]}}, "notes_on_the_results": {"notes": ["Through its 4 P, each Cd shares corners with 4 Cd (Cd–P–Cd 104°), 4 Sn and 4 Ge. Through its 4 P, Sn shares corners with 8 Cd and 4 Ge. Through its 4 P, Ge shares corners with 8 Cd and 4 Sn.", "The formation energy is relative to hcp Cd, grey Sn, diamond Ge and black P (measured enthalpies usually start from red P or else from white P, which lies higher).", "No moments survive from a start with parallel spins.", "The band gap is direct, at Γ.", "At its size, the gap in r²SCAN is typically 20 to 40% too narrow, by our tests, and can be under half the real one."]}, "run_times": {"relaxation_and_ground_state": ["The learned potential PET-MAD, first guess at the structure, which DFT may not use (8 atoms): 13 s on 4 vCPUs (AMD EPYC).", "r²SCAN single point, 3 runs (8 atoms): from 4 s (32 k-points) to 11 s (4×4×4 k-mesh, spin-polarised) on 4 vCPUs, summing to 22 s.", "r²SCAN relaxation (8 atoms, 5×5×5 k-mesh, 4 steps): 20 s on 4 vCPUs (Intel Xeon Platinum 8488C).", "r²SCAN single point with band energies, 2 runs (8 atoms, 4×4×4 k-mesh): 11 s (bands at 62 k-points) and 15 s (bands at 18 k-points) on 4 vCPUs.", "r²SCAN+SOC single point with band energies (8 atoms, 32 k-points, bands at 9 k-points): 23 s on 4 vCPUs (Intel Xeon Platinum 8488C).", "Together these used 6.9 vCPU-minutes."]}}